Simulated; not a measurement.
{"formula": "Y7BBr12", "space_group": "R-3", "property": "relaxed structure and formation energy", "method": {"name": "r²SCAN+rVV10", "program": "dft"}, "notes": ["A learned potential took the relaxation's first steps, and DFT finished it. No distortion of lower symmetry was looked for, except any that an order of spins or orbitals brings, so the crystal may be unstable against one.", "In our tests the cohesive energies of 22 transition metals missed by 0.4 eV per atom on average, and a compound carries its elements' errors in proportion.", "A label such as Y1 counts that element's sites, in the structure's order.", "Our list of phases has no other structure of this formula, so none was compared.", "Without a U, r²SCAN+rVV10 can turn an insulating oxide or halide with moments into a metal.", "r²SCAN+rVV10 can give a metal moments that are too large, or that the real one lacks, and can choose the wrong order."], "caution": "Some of these results are doubtful; see the notes after them.", "structure": {"cell": {"a": 14.318, "c": 9.663}, "sites": [["Y", "3a", 0, 0, 0], ["Y", "18f", 0.0447, 0.1608, 0.3485], ["B", "3b", 0, 0, 0.5], ["Br", "18f", 0.021, 0.5874, 0.164], ["Br", "18f", 0.0523, 0.1874, 0.8419]], "relaxed_in": "r²SCAN+rVV10", "before_relaxation": {"source": "a calculated one from the Alexandria database", "space_group": "R-3", "cell": {"a": 14.6, "c": 9.825}, "sites": [["Y", "3a", 0, 0, 0], ["Y", "18f", 0.0439, 0.1597, 0.3516], ["B", "3b", 0, 0, 0.5], ["Br", "18f", 0.0231, 0.5859, 0.1632], ["Br", "18f", 0.0508, 0.1823, 0.8384]]}}, "values": {"formation_energy_eV_per_atom": -1.847, "energy_above_hull_meV_per_atom": 0, "cohesive_energy_eV_per_atom": 4.57, "band_gap_eV": 0.0, "states_at_fermi_level_per_eV_per_atom": 0.12, "unenhanced_sommerfeld_coefficient_mJ_per_K2_per_mol_of_atoms": 0.29, "density_g_per_cm3": 4.62, "volume_Å3_per_atom": 28.59, "magnetic_order": "ferrimagnetic", "kind_of_order_is_decided_in_this_method": false, "net_moment_μB_per_formula_unit": 0.02, "dimensions_of_bonding": 3, "is_polar": false, "nearest_neighbours_Å": {"Y–B": 2.53, "Y–Br": 2.84}, "neighbours": {"Y1": "6 Br at 2.84 Å [YBr₆ octahedron, angles 86 to 94°]", "Y2": "1 B at 2.53 Å, 5 Br at 2.86 to 3.02 Å and 4 Y (2 at 3.57 and 2 at 3.58 Å) [YBBr₅ octahedron, angles 83 to 97°]", "B": "6 Y at 2.53 Å", "Br1": "3 Y (1 at 2.86, 1 at 2.88 and 1 at 3.02 Å)", "Br2": "3 Y (1 at 2.84, 1 at 2.90 and 1 at 2.91 Å)"}, "lowest_mixture_of_other_formulas": [{"formula": "Y10B2Br15", "space_group": "P-1", "share_of_atoms": 0.675, "formation_energy_eV_per_atom": -1.771, "structure_is_by_analogy": true}, {"formula": "Y2Br5", "space_group": "P2_1/m", "share_of_atoms": 0.175, "formation_energy_eV_per_atom": -2.055, "structure_is_by_analogy": true}, {"formula": "YBr2", "space_group": "P6_3/mmc", "share_of_atoms": 0.15, "formation_energy_eV_per_atom": -1.941, "structure_is_by_analogy": true}], "energy_above_that_mixture_meV_per_atom": -1}, "notes_on_the_results": {"notes": ["The hull is built from a list of measured and predicted phases of these elements, in the same method. Most of those were relaxed by a learned potential and then loosely by DFT, which in a few left the potential's cell as it was. Unlike the crystal, the competing phases and elements weren't searched for opposed orders of spins that no one atom holds, which could lower some of them.", "The states at the Fermi level are averaged over about 0.1 eV. Its bands overlap so little that this average may be what gives it most of them, so they and the Sommerfeld coefficient are only rough.", "Another order lies about as low in the rougher runs, and the net moment is small, so the kind of order isn't decided.", "Through its 6 Br, Y1 shares edges with 6 Y. Through its 5 Br, Y2 shares edges with 2 Y, and corners with 6 Y (Y–Br–Y 76 to 174°). That count leaves out B.", "The formation energy is relative to hcp Y (ferromagnetic in r²SCAN+rVV10, unlike the real metal; the moments lower that metal by about 40 meV per Y atom), α-rhombohedral B and solid Br₂.", "The relaxed crystal is itself among the listed phases, one from Alexandria.", "Each spin is spread over several atoms or lies between them. The spin density's absolute value adds up to 2.33 μB per formula unit, and the moments within atomic spheres, without their signs, to 0.85. The state that counts as parallel spins has a net moment of 2.20 μB per formula unit.", "It has no gap, as the valence and conduction bands overlap, by at least 0.15 eV.", "Another opposed order of its spins, which wasn't relaxed, may lie as low, and would have somewhat different moments and bands."], "on_the_method": {"known_error": "On compounds with a large volume per atom in our tests, it missed measured formation enthalpies by 0.06 eV per atom and volumes by 1.7% on average. Its competing phases and elements may have used any of our builds. Put on one zero, their energies agreed within 0.13 meV per atom in nine of ten, but about one magnetic run in fifty ended in another state."}}, "run_times": {"relaxation_and_ground_state": ["The learned potential PET-MAD, first guess at the structure, which DFT may not use (20 atoms): 9 s on 4 vCPUs (AMD EPYC).", "r²SCAN+rVV10 single point, 8 runs: from 7 s (20 atoms, 32 k-points, spin-polarised, light settings) to 68 s (40 atoms, 16 k-points, spin-polarised, light settings) on 16 vCPUs, summing to 3.7 min.", "r²SCAN+rVV10 single point (20 atoms, 32 k-points, light settings): 19 s on 4 vCPUs (Intel Xeon).", "r²SCAN+rVV10 relaxation, 2 runs (20 atoms): 13 s (80 k-points, 5 steps) and 85 s (28 k-points, spin-polarised, 8 steps) on 16 vCPUs (Intel Xeon).", "r²SCAN+rVV10 single point, 13 runs (spin-polarised, light settings): from 38 s (20 atoms, 3×3×3 k-mesh) to 12 min (40 atoms, 16 k-points) on 4 vCPUs (Intel Xeon), summing to 51 min.", "r²SCAN+rVV10 single point, 7 runs (40 atoms, spin-polarised): from 72 s (100 k-points) to 15 min (108 k-points) on 16 vCPUs (Intel Xeon), summing to 39 min.", "r²SCAN+rVV10 single point with band energies, 3 runs (40 atoms, 100 k-points, spin-polarised): from 3.1 min (bands at 25 k-points) to 7.6 min (bands at 53 k-points) on 16 vCPUs (Intel Xeon), summing to 17 min.", "Together these used 20 vCPU-hours."]}}